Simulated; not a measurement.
{"formula": "Pd8AuBi2", "space_group": "C2/m", "property": "relaxed structure and formation energy", "method": {"name": "r²SCAN", "program": "dft", "known_error": "On alloys and other crystals with few anions or none in our tests, it missed measured formation enthalpies by 0.05 eV per atom and volumes by 1.5% on average. Its competing phases and elements may have used any of our builds. Put on one zero, their energies agreed within 0.13 meV per atom in nine of ten, but about one magnetic run in fifty ended in another state."}, "notes": ["A learned potential took the relaxation's first steps, and DFT finished it. No distortion of lower symmetry was looked for, except any that an order of spins or orbitals brings, so the crystal may be unstable against one.", "The values with spin–orbit coupling rest on a further run, with no atom moved. All the others leave it out. In our tests on four compounds of Pb, formation energies lay 0.12 eV per atom below measured enthalpies on average without the coupling, and 0.03 below with it.", "The hull is built from a list of measured and predicted phases of these elements, in the same method. Most of those were relaxed by a learned potential and then loosely by DFT, which in a few left the potential's cell as it was.", "In our tests the cohesive energies of 22 transition metals missed by 0.4 eV per atom on average, and a compound carries its elements' errors in proportion.", "Without spin–orbit coupling, which lowers free atoms of Tl, Pb, Bi and Po, the cohesive energy is too high.", "The states at the Fermi level are averaged over about 0.1 eV.", "A label such as Pd1 counts that element's sites, in the structure's order.", "The formation energy is relative to fcc Pd (ferromagnetic in r²SCAN, unlike the real metal; the moments lower that metal by about 10 meV per Pd atom), fcc Au and rhombohedral Bi.", "Our list of phases has no other structure of this formula, so none was compared."], "structure": {"cell": {"a": 14.808, "b": 4.12, "c": 6.548, "beta": 109.79}, "sites": [["Pd", "4i", 0.0851, 0, 0.4524], ["Pd", "4i", 0.172, 0, 0.9148], ["Pd", "4i", 0.3584, 0, 0.8057], ["Pd", "4i", 0.4637, 0, 0.2656], ["Au", "2a", 0, 0, 0], ["Bi", "4i", 0.2909, 0, 0.335]], "relaxed_in": "r²SCAN", "before_relaxation": {"source": "a calculated one from the Alexandria database", "space_group": "C2/m", "cell": {"a": 14.751, "b": 4.195, "c": 6.611, "beta": 109.45}, "sites": [["Pd", "4i", 0.0865, 0, 0.4511], ["Pd", "4i", 0.1728, 0, 0.9114], ["Pd", "4i", 0.3599, 0, 0.8123], ["Pd", "4i", 0.4633, 0, 0.2693], ["Au", "2a", 0, 0, 0], ["Bi", "4i", 0.2874, 0, 0.3353]]}}, "values": {"formation_energy_eV_per_atom": -0.178, "energy_above_hull_meV_per_atom": 34, "cohesive_energy_eV_per_atom": 3.89, "band_gap_eV": 0.0, "states_at_fermi_level_per_eV_per_atom": 0.42, "unenhanced_sommerfeld_coefficient_mJ_per_K2_per_mol_of_atoms": 1.0, "density_g_per_cm3": 12.95, "volume_Å3_per_atom": 17.09, "magnetic_order": "none", "formation_energy_with_spin_orbit_eV_per_atom": -0.143, "band_gap_with_spin_orbit_eV": 0.0, "states_at_fermi_level_with_spin_orbit_per_eV_per_atom": 0.43, "dimensions_of_bonding": 3, "is_polar": false, "nearest_neighbours_Å": {"Pd–Bi": 2.72, "Pd–Pd": 2.74, "Pd–Au": 2.79}, "neighbours": {"Pd1": "8 Pd at 2.74 to 3.01 Å, 3 Bi (2 at 2.80 and 1 at 3.39 Å) and 1 Au at 2.80 Å", "Pd2": "3 Bi (1 at 2.72 and 2 at 2.80 Å), 1 Au at 2.79 Å and 8 Pd at 2.84 to 3.08 Å [cuboctahedron]", "Pd3": "7 Pd at 2.83 to 3.08 Å, 3 Bi (1 at 2.90 and 2 at 2.93 Å) and 2 Au at 2.91 Å [cuboctahedron]", "Pd4": "9 Pd at 2.74 to 3.01 Å, 1 Bi at 2.75 Å and 2 Au at 2.86 Å [cuboctahedron]", "Au": "12 Pd at 2.79 to 2.91 Å [cuboctahedron]", "Bi": "10 Pd (9 at 2.72 to 2.93 and 1 at 3.39 Å)"}, "shortest_distances_of_other_pairs_Å": {"Bi–Bi": 3.49}, "lowest_mixture_of_other_formulas": [{"formula": "Pd12AuBi3", "space_group": "P4/mmm", "share_of_atoms": 0.783, "formation_energy_eV_per_atom": -0.215, "structure_is_from": "Alexandria"}, {"formula": "Pd5Au2Bi", "space_group": "I4/mmm", "share_of_atoms": 0.168, "formation_energy_eV_per_atom": -0.19, "structure_is_from": "Alexandria"}, {"formula": "Pd5Bi2", "space_group": "C2/m", "share_of_atoms": 0.049, "formation_energy_eV_per_atom": -0.256, "structure_is_from": "the Materials Project"}], "energy_above_that_mixture_meV_per_atom": 34}, "notes_on_the_results": {"notes": ["The relaxed crystal is itself among the listed phases, one from Alexandria.", "No lower state came from starting with parallel spins."]}, "run_times": {"relaxation_and_ground_state": ["The learned potential PET-MAD, first guess at the structure, which DFT may not use (11 atoms): 18 s on 4 vCPUs (AMD EPYC).", "r²SCAN single point, 2 runs (11 atoms): 18 s (60 k-points, spin-polarised) and 19 s (200 k-points, light settings) on 4 vCPUs.", "r²SCAN single point, 3 runs (11 atoms): from 10 s to 15 s (both of those: 200 k-points, spin-polarised, light settings) on 16 vCPUs (AMD EPYC), summing to 39 s.", "r²SCAN relaxation (11 atoms, 192 k-points, 6 steps): 17 s on 16 vCPUs (AMD EPYC).", "r²SCAN single point with band energies (11 atoms, 240 k-points, bands at 366 k-points): 18 s on 16 vCPUs (AMD EPYC).", "r²SCAN single point with density of states (11 atoms, 135 k-points, 1,080-point k-mesh for the density of states): 17 s on 16 vCPUs (AMD EPYC).", "r²SCAN+SOC single point with density of states (11 atoms, 135 k-points, 1,080-point k-mesh for the density of states): 69 s on 16 vCPUs (AMD EPYC).", "Together these used 46 vCPU-minutes."]}}